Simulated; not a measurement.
{"formula": "C6H8FNO2", "space_group": "P2_12_12_1", "property": "relaxed structure and formation energy", "method": {"name": "r²SCAN+rVV10", "program": "dft", "known_error": "On molecular and organic crystals with hydrogen in our tests, none with a Hubbard U, it put 14 formation energies 0.1 eV per atom below their measured enthalpies, and made volumes 5% too small, on average. Its competing phases and elements may have used any of our builds. Put on one zero, their energies agreed within 0.13 meV per atom in nine of ten, but about one magnetic run in fifty ended in another state."}, "notes": ["A learned potential took the relaxation's first steps, and DFT finished it. No distortion of lower symmetry was looked for, except any that an order of spins or orbitals brings, so the crystal may be unstable against one.", "The hull is built from a list of measured and predicted phases of these elements, in the same method. Most of those were relaxed by a learned potential and then loosely by DFT, which in a few left the potential's cell as it was.", "The formation energy leaves out zero-point energy, which matters with so much hydrogen, and in our tests those of compounds rich in N–H bonds lay 0.06 to 0.19 eV per atom below their measured enthalpies.", "The cohesive energy is relative to free atoms, and not to free molecules.", "An organic compound can lie far above the hull and still keep, since its bonds change only over high barriers.", "The groups are judged by their atoms' distances, and leave out bonds to metals.", "A label such as C1 counts that element's sites, in the structure's order.", "The formation energy is relative to graphite, H₂ molecules, O₂ molecules, N₂ molecules and F₂ molecules.", "In a crystal of molecules, the gap in r²SCAN+rVV10 was typically 35 to 45% narrower than by G₀W₀ in our tests."], "values": {"formation_energy_eV_per_atom": -0.312, "energy_above_hull_meV_per_atom": 364, "cohesive_energy_eV_per_atom": 4.55, "band_gap_eV": 5.93, "gap_is_direct": false, "least_direct_gap_eV": 6.04, "density_g_per_cm3": 1.72, "volume_Å3_per_atom": 7.79, "magnetic_order": "none", "covalent_groups_of_non_metals_per_formula_unit": {"C6H8FNO2": 1}, "dimensions_of_bonding": 0, "is_polar": false, "nearest_neighbours_Å": {"H–N": 1.02, "C–H": 1.09, "C–O": 1.41, "C–F": 1.42}, "neighbours": {"C1": "2 H at 1.09 Å (110° apart), 1 O at 1.44 Å and 1 C at 1.53 Å (O–C–C 104°)", "C2 and C3": "1 H at 1.09 Å, 1 N at 1.46 to 1.47 Å and 2 C at 1.48 to 1.53 Å", "C4": "1 H at 1.09 Å, 1 O at 1.44 Å and 2 C at 1.52 and 1.53 Å", "C5": "1 H at 1.09 Å, 1 F at 1.42 Å and 2 C at 1.51 and 1.52 Å", "C6": "1 H at 1.09 Å, 2 O at 1.41 and 1.42 Å and 1 C at 1.53 Å", "H1, H2, H4, H5, H6, H7 and H8": "1 C at 1.09 Å", "H3": "1 N at 1.02 Å, facing 1 O at 2.36 Å (N–H···O 156°)", "O1 and O2": "2 C at 1.41 to 1.44 Å (101 to 106° apart)", "N": "1 H at 1.02 Å and 2 C at 1.46 and 1.47 Å (C–N–C 61°)", "F": "1 C at 1.42 Å"}, "lowest_mixture_of_other_formulas": [{"formula": "H2O", "space_group": "R-3", "share_of_atoms": 0.333, "formation_energy_eV_per_atom": -1.067, "structure_is_from": "the Materials Project"}, {"formula": "NH4F", "space_group": "P-43m", "share_of_atoms": 0.333, "formation_energy_eV_per_atom": -0.962, "structure_is_from": "our own calculations"}, {"formula": "C", "share_of_atoms": 0.333}], "energy_above_that_mixture_meV_per_atom": 364}, "measured": ["Measured at 150 K: a = 6.871 Å, b = 9.145 Å and c = 9.506 Å (Karban et al., The Journal of Organic Chemistry, 2010; COD 4025407). The relaxed volume is 6.1% smaller. In the measured cell, the relaxed fractional coordinates put every atom but H within 0.09 Å of its measured place, and every H within 0.21 Å. A measured place of H is often rough, above all where it was found with X-rays, which hardly see H and put it too near the atom that it is bonded to.", "Measured: volume 8.30 Å³/atom (150 K, diffraction).", "Measured: volume 8.28 Å³/atom (150 K, diffraction)."], "structure": {"cell": {"a": 6.756, "b": 9.043, "c": 9.182}, "sites": [["C", "4a", 0.0227, 0.1329, 0.235], ["C", "4a", 0.0731, 0.3945, 0.6754], ["C", "4a", 0.0856, 0.4089, 0.8362], ["C", "4a", 0.1132, 0.7533, 0.2043], ["C", "4a", 0.2307, 0.3052, 0.5999], ["C", "4a", 0.2449, 0.6742, 0.4102], ["H", "4a", 0.029, 0.0352, 0.3043], ["H", "4a", 0.0495, 0.9194, 0.6006], ["H", "4a", 0.0258, 0.6058, 0.7375], ["H", "4a", 0.0703, 0.895, 0.8779], ["H", "4a", 0.0326, 0.8443, 0.1541], ["H", "4a", 0.1716, 0.176, 0.2174], ["H", "4a", 0.2033, 0.6349, 0.0089], ["H", "4a", 0.2206, 0.3, 0.0232], ["O", "4a", 0.0628, 0.5975, 0.4043], ["O", "4a", 0.2096, 0.8083, 0.3331], ["N", "4a", 0.1409, 0.5331, 0.7413], ["F", "4a", 0.1374, 0.179, 0.5392]], "relaxed_in": "r²SCAN+rVV10", "before_relaxation": {"source": "a measured one from the Crystallography Open Database", "space_group": "P2_12_12_1", "cell": {"a": 6.871, "b": 9.145, "c": 9.506}, "sites": [["C", "4a", 0.0178, 0.1377, 0.2355], ["C", "4a", 0.0764, 0.3988, 0.6762], ["C", "4a", 0.0888, 0.4105, 0.8324], ["C", "4a", 0.1192, 0.7526, 0.2033], ["C", "4a", 0.2302, 0.3096, 0.6029], ["C", "4a", 0.2481, 0.6749, 0.4032], ["H", "4a", 0.026, 0.048, 0.2998], ["H", "4a", 0.031, 0.918, 0.618], ["H", "4a", 0.051, 0.599, 0.741], ["H", "4a", 0.051, 0.898, 0.872], ["H", "4a", 0.053, 0.833, 0.1575], ["H", "4a", 0.149, 0.179, 0.2209], ["H", "4a", 0.208, 0.638, 0.0248], ["H", "4a", 0.216, 0.3005, 0.004], ["O", "4a", 0.0668, 0.6016, 0.3989], ["O", "4a", 0.2171, 0.8074, 0.3273], ["N", "4a", 0.1485, 0.5344, 0.7421], ["F", "4a", 0.1349, 0.1881, 0.5411]]}}, "notes_on_the_results": {"notes": ["Its volume ends 6% smaller than in the measured structure from which it began. The calculation leaves out thermal and zero-point expansion.", "The strongest bonds, judged by their lengths, form separate C₆H₈O₂NF groups, and the shortest contact between those is H–H at 2.13 Å. Between atoms other than H it is C–F at 2.88 Å.", "Another structure of this formula, a measured one (COD 4025406) in space group P2_12_12_1 too but with its atoms arranged differently, lies 6 meV per atom below the crystal. That structure has a formation energy of −0.318 eV per atom and 7.8 Å³ per atom, and is listed with 72 atoms in its primitive cell. It is made of separate C₆H₈O₂NF molecules with the same bonds as the crystal's. On its own mesh of k-points, that structure's gap is 6.0 eV in r²SCAN+rVV10.", "The NH₄F in the mixture lies 11 meV per atom below a measured form, which is in space group P6_3mc (COD 2107259).", "No moments survive from a start with parallel spins.", "The band gap is indirect, from the zone-boundary point k = (0.5, 0, 0) to a point near k = (0, 0.17, 0.08). The least direct gap lies at a point near k = (0.33, 0, 0). Here k is in the reciprocal axes of the conventional cell."]}, "run_times": {"relaxation_and_ground_state": ["The learned potential PET-MAD, first guess at the structure, which DFT may not use (72 atoms): 33 s on 4 vCPUs (AMD EPYC).", "r²SCAN+rVV10 single point (72 atoms, 16 k-points, spin-polarised): 25 s on 16 vCPUs (Intel Xeon).", "r²SCAN+rVV10 relaxation, 2 runs (72 atoms): 21 s (16 k-points, 14 steps) and 48 s (72 k-points, 2 steps) on 16 vCPUs.", "r²SCAN+rVV10 single point with band energies, 4 runs (72 atoms, 16 k-points): from 10 s (bands at 19 k-points) to 46 s (bands at 40 k-points) on 16 vCPUs, summing to 96 s.", "Together these used 53 vCPU-minutes."]}}